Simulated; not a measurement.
{"formula": "LaMg2PtGa", "space_group": "I4mm", "property": "electric field gradients and quadrupole couplings", "method": {"name": "r²SCAN", "program": "dft", "known_error": "These runs use's own PAW data, which differ from the ground state's."}, "notes": ["The gradients are for atoms at rest. Vzz is the tensor's principal value of largest size. A coupling is the size of eQVzz/h, for the isotope's tabulated quadrupole moment Q (Stone, IAEA, INDC(NDS)-0833, 2021).", "Spin–orbit coupling is left out, which can move the gradients at and beside Pt. In our tests it moved some heavy elements' by next to nothing, and Bi's in Bi₂Se₃ by over half.", "We haven't compared a gradient at Pt with measurement, so the known error doesn't cover it."], "caution": "Some of these results are doubtful; see the notes after them.", "values": {"sites": {"La": {"Vzz_1e21_V_per_m2": 11.0, "asymmetry": 0.0, "isotope": "139La", "quadrupole_coupling_size_MHz": 54.6, "highest_NQR_line_MHz": 11.7}, "Mg": {"Vzz_1e21_V_per_m2": 0.9, "asymmetry": 0.63, "isotope": "25Mg", "quadrupole_coupling_size_MHz": 4.32, "highest_NQR_line_MHz": 1.21}, "Pt": {"Vzz_1e21_V_per_m2": -23.3, "asymmetry": 0.0, "Vzz_axis": "along c (towards a neighbouring Ga)"}, "Ga": {"Vzz_1e21_V_per_m2": -3.92, "asymmetry": 0.0, "isotope": "69Ga", "quadrupole_coupling_size_MHz": 16.2, "highest_NQR_line_MHz": 8.1}}}, "structure": {"cell": {"a": 4.248, "c": 12.271}, "sites": [["La", "2a", 0, 0, 0], ["Mg", "4b", 0, 0.5, 0.2416], ["Pt", "2a", 0, 0, 0.601], ["Ga", "2a", 0, 0, 0.3928]], "relaxed_in": "r²SCAN", "starting_structure": "a calculated one from the Open Quantum Materials Database"}, "ground_state": {"method": "r²SCAN", "program": "dft", "energy_above_hull_meV_per_atom": 63, "magnetic_order": "none"}, "notes_on_the_results": {"notes": ["By Löwdin's projections in the DFT code, Pt's d orbitals hold 9.24 electrons, and dxy + dx²−y² − (dxz + dyz)/2 − dz² is +0.02, with z along the axis of Vzz. These counts move charge from anions to cations, so they compare only between sites with like neighbours, and to about 0.03 electron. A positive imbalance makes Vzz more positive, but uneven p orbitals, which aren't counted, often outweigh it.", "The gradient at Pt is what is left of large parts that cancel.", "At La, Mg and Ga, a coarser mesh of k-points may change the gradient by up to a quarter, or by 0.04 × 10²¹ V/m² where it is small."]}, "run_times": {"this_property": ["r²SCAN single point with electric field gradients (5 atoms, 4,000 k-points): 53 s on 4 vCPUs (Intel Xeon).", "r²SCAN single point with electric field gradients on a coarser k-mesh as a check (5 atoms, 1,728 k-points): 46 s on 4 vCPUs (Intel Xeon).", "r²SCAN single point (5 atoms, 800 k-points): 19 s on 4 vCPUs (AMD EPYC).", "Together these used 7.9 vCPU-minutes."]}}